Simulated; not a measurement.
{"formula": "Pd12CuGa3", "space_group": "P4/mmm", "property": "relaxed structure and formation energy", "method": {"name": "r²SCAN", "program": "dft", "known_error": "On alloys and other crystals with few anions or none in our tests, it missed measured formation enthalpies by 0.05 eV per atom and volumes by 1.5% on average. Its competing phases and elements may have used any of our builds. Put on one zero, their energies agreed within 0.13 meV per atom in nine of ten, but about one magnetic run in fifty ended in another state."}, "notes": ["A learned potential took the relaxation's first steps, and DFT finished it. No distortion of lower symmetry was looked for, except any that an order of spins or orbitals brings, so the crystal may be unstable against one.", "The hull is built from a list of measured and predicted phases of these elements, in the same method. Most of those were relaxed by a learned potential and then loosely by DFT, which in a few left the potential's cell as it was.", "In our tests the cohesive energies of 22 transition metals missed by 0.4 eV per atom on average, and a compound carries its elements' errors in proportion.", "The states at the Fermi level are averaged over about 0.1 eV.", "A label such as Pd1 counts that element's sites, in the structure's order.", "The formation energy is relative to fcc Pd (ferromagnetic in r²SCAN, unlike the real metal; the moments lower that metal by about 10 meV per Pd atom), fcc Cu and α-Ga.", "Our list of phases has no other structure of this formula, so none was compared."], "values": {"formation_energy_eV_per_atom": -0.346, "energy_above_hull_meV_per_atom": 61, "cohesive_energy_eV_per_atom": 4.2, "band_gap_eV": 0.0, "states_at_fermi_level_per_eV_per_atom": 0.82, "unenhanced_sommerfeld_coefficient_mJ_per_K2_per_mol_of_atoms": 1.93, "density_g_per_cm3": 11.07, "volume_Å3_per_atom": 14.53, "magnetic_order": "none", "dimensions_of_bonding": 3, "is_polar": false, "nearest_neighbours_Å": {"Pd–Cu": 2.71, "Pd–Ga": 2.71, "Pd–Pd": 2.71}, "neighbours": {"Pd1": "8 Pd at 2.71 Å and 4 Cu at 2.77 Å [cuboctahedron]", "Pd2 and Pd3": "8 Pd at 2.72 to 2.74 Å and 4 Ga at 2.77 Å [cuboctahedron]", "Pd4": "8 Pd (2 at 2.71, 2 at 2.72 and 4 at 2.77 Å), 2 Cu at 2.71 Å and 2 Ga at 2.74 Å [cuboctahedron]", "Pd5": "4 Ga (2 at 2.71 and 2 at 2.74 Å) and 8 Pd (4 at 2.74 and 4 at 2.77 Å) [cuboctahedron]", "Cu": "12 Pd (8 at 2.71 and 4 at 2.77 Å) [cuboctahedron]", "Ga1 and Ga2": "12 Pd at 2.71 to 2.77 Å [cuboctahedron]"}, "shortest_distances_of_other_pairs_Å": {"Cu–Ga": 3.79, "Ga–Ga": 3.8, "Cu–Cu": 3.91}, "lowest_mixture_of_other_formulas": [{"formula": "Pd5Ga", "space_group": "Pnma", "share_of_atoms": 0.438, "formation_energy_eV_per_atom": -0.351, "structure_is_by_analogy": true}, {"formula": "Pd4CuGa", "space_group": "Cmmm", "share_of_atoms": 0.375, "formation_energy_eV_per_atom": -0.398, "structure_is_from": "OQMD"}, {"formula": "Pd13Ga5", "space_group": "C2/m", "share_of_atoms": 0.188, "formation_energy_eV_per_atom": -0.558, "structure_is_from": "the Materials Project"}], "energy_above_that_mixture_meV_per_atom": 61}, "structure": {"cell": {"a": 3.913, "c": 15.187}, "sites": [["Pd", "1a", 0, 0, 0], ["Pd", "1b", 0, 0, 0.5], ["Pd", "2g", 0, 0, 0.2474], ["Pd", "4i", 0, 0.5, 0.1234], ["Pd", "4i", 0, 0.5, 0.3733], ["Cu", "1c", 0.5, 0.5, 0], ["Ga", "1d", 0.5, 0.5, 0.5], ["Ga", "2h", 0.5, 0.5, 0.2496]], "relaxed_in": "r²SCAN", "before_relaxation": {"source": "a calculated one from the Alexandria database", "space_group": "P4/mmm", "cell": {"a": 3.949, "c": 15.442}, "sites": [["Pd", "1a", 0, 0, 0], ["Pd", "1b", 0, 0, 0.5], ["Pd", "2g", 0, 0, 0.2478], ["Pd", "4i", 0, 0.5, 0.1234], ["Pd", "4i", 0, 0.5, 0.3735], ["Cu", "1c", 0.5, 0.5, 0], ["Ga", "1d", 0.5, 0.5, 0.5], ["Ga", "2h", 0.5, 0.5, 0.2492]]}}, "notes_on_the_results": {"notes": ["No lower state came from starting with parallel or opposed spins."]}, "run_times": {"relaxation_and_ground_state": ["The learned potential PET-MAD, first guess at the structure, which DFT may not use (16 atoms): 13 s on 4 vCPUs (Intel Xeon).", "r²SCAN single point, 2 runs (16 atoms): 21 s (243 k-points, light settings) and 32 s (36 k-points, spin-polarised) on 4 vCPUs (Intel Xeon).", "r²SCAN single point, 19 runs (16 atoms): from 10 s to 44 s (both of those: 243 k-points, spin-polarised, light settings) on 16 vCPUs (Intel Xeon), summing to 6.2 min.", "r²SCAN relaxation (16 atoms, 196 k-points, 5 steps): 18 s on 16 vCPUs (Intel Xeon).", "r²SCAN single point with band energies (16 atoms, 196 k-points, bands at 111 k-points): 15 s on 16 vCPUs (Intel Xeon).", "Together these used 1.9 vCPU-hours."]}}